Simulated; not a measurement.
{"subject": "a clean grain boundary", "material": "Mo (bcc)", "boundary": "Σ73 (981)[-111] symmetric tilt boundary", "method": "Plane-wave PAW DFT in our DFT code, at 0 K, without vibrations or spin–orbit coupling. The cell is a periodic bicrystal of 144 atoms, with two equivalent boundaries about 19 Å apart. r²SCAN relaxed its atoms (to 0.01 eV/Å, from a shaken start in place of the program's test for saddles) and its third vector, with the other two held at r²SCAN's bulk lattice. The boundary's energy is the bicrystal's excess over the perfect crystal, on the same k-points in the plane. The work of separation is the energy to part one boundary into two faces in the same repeat, so it has no plastic work and no larger reconstruction. The faces are as the cut leaves them, and may keep part of the boundary. r²SCAN relaxed the faces on a coarser mesh, and their energy is on the bicrystal's. The values in PBEsol and RPBE are single points on r²SCAN's structures, scaled evenly to each method's own bulk volume. The bicrystal's mesh has 54 k-points, a Gaussian smearing of 0.15 eV is extrapolated to none, and the smooth cutoff's middle is 450 eV in r²SCAN, 450 eV in PBEsol and 450 eV in RPBE. The search for lower electronic states was on for these energies.", "search": "Potentials only proposed the structures. 4,243 trials, many with annealing, varied the grains' slide and the boundary's number of atoms, in one coincidence cell alone. Most ran on the learned potential NEP89, and the learned potential PET-MAD ranked the best. The first two searches, which were independent, ended on the same energy. r²SCAN relaxed 4 candidates, and this is the lowest that ended soundly, or the simplest within 0.003 J/m² plus 0.7% of it. The cut is the weakest that the potential found among 92 flat and wavy ones, with the two weakest compared in r²SCAN.", "lab_check": "This sort missed its lab check, of clean boundaries in metals. The median of three of our higher-energy boundaries stood for a polycrystal. The energies were measured hot, and ours are at 0 K. Works of separation are unchecked.", "our_tests": "These are of samples from all our crystals. Of 62 boundaries searched again, about three times as long and from other seeds, 4 fell by 3 to 5% in energy and no other by over 1%. In 30, grains 1.7 times as thick changed the energy by 1.3% on average (at most 6.5%), and the excess volume by 0.03 Å (10% of its mean). Relaxing 13 again, with no symmetry and the program's own tolerances and test for saddles, left 12 within 0.5%, while one grain of the other transformed. On six, VASP's r²SCAN was within 3% of our DFT code's in the work of separation, and in the energy within 4%, or 0.003 J/m² for a twin of 0.02.", "geometry": {"relation": "The upper grain is the lower one turned by 180° about the boundary's normal.", "disorientation_deg": 11.6, "lower_grain's_directions": {"x": "[-111]", "y": "[7 -10 17]"}, "r²SCAN_lattice_constants_A": [3.151, 3.151, 3.151], "in_series": ["symmetric tilt about [-111], at 11.6° (the tilt angle, which is 0° on (110))"]}, "boundary_energy_J_m2": {"r²SCAN": 1.484, "PBEsol": 1.461, "RPBE": 1.34}, "work_of_separation_J_m2": {"r²SCAN": 4.79, "PBEsol": 5.03, "RPBE": 4.13}, "agreement": "The methods agree on the sign of the boundary's energy, and span 10% of r²SCAN's value. The methods agree on the sign of the work of separation, and span 19% of r²SCAN's value.", "r²SCAN_plain_faces": {"about": "r²SCAN relaxed the perfect crystal's slab, 14 Å thick or more and in its smallest repeat, at the flat cut on this plane that the potential found weakest. Where the grains' planes differ, it's the mean of their two slabs. The work to those faces is the work of that cleaving less the boundary's energy.", "work_of_cleaving_the_perfect_crystal_J_m2": 6.26, "work_of_separation_to_those_faces_J_m2": 4.78}, "r²SCAN_form": {"about": "A bond joins atoms within 3.8 Å. An atom is disturbed if its nearest shells, of twelve or more atoms, lie, as a root mean square, over a tenth of the shortest bond from their places in either grain. A hole's radius is the distance from its middle to the nearest nucleus. Counts are for one boundary.", "excess_volume_A3_per_A2": 0.13, "repeat_in_coincidence_cells": 1, "repeat's_area_A2": 60.0, "the_boundary's_plane_is": "a glide plane", "disturbed_atoms_per_nm2": 16.7, "net_bonds_missing_per_nm2": 0.0, "bonds_cut_in_separation_per_nm2": 60.0, "shortest_distances_A": {"bicrystal": {"Mo–Mo": 2.45}, "bulk": {"Mo–Mo": 2.73}}, "roomiest_hole's_radius_A": {"bicrystal": 2.01, "bulk": 1.76}}, "r²SCAN_sites": {"about": "The 12 most disturbed of the boundary's unlike sites, and then the bulk's.", "columns": ["element", "height_over_the_boundary_A", "in_each_repeat", "bonds", "shortest_bond_A", "mean_bond_A", "voronoi_volume_A3", "bader_charge_e"], "rows": [["Mo", 1.56, 2, 13, 2.45, 2.87, 15.1, -0.1], ["Mo", 0.44, 2, 13, 2.45, 2.88, 15.2, -0.09], ["Mo", 0.7, 2, 15, 2.65, 3.07, 17.5, 0.05], ["Mo", 2.07, 2, 15, 2.71, 3.07, 17.5, 0.05], ["Mo", 1.72, 2, 14, 2.71, 2.98, 16.6, -0.04], ["Mo", 1.69, 2, 14, 2.61, 2.88, 15.1, 0.03], ["Mo", 1.69, 2, 14, 2.68, 2.92, 15.8, 0.0], ["Mo", 3.47, 2, 14, 2.52, 2.91, 15.4, 0.01], ["Mo", 2.63, 2, 14, 2.5, 2.92, 15.5, 0.01], ["Mo", 0.61, 2, 14, 2.65, 2.93, 16.0, 0.0], ["Mo", 3.01, 2, 14, 2.65, 2.94, 16.0, 0.0], ["Mo", 0.53, 2, 14, 2.61, 2.9, 15.4, 0.01], ["Mo", "bulk", null, 14, 2.73, 2.91, 15.6, 0.0]]}, "r²SCAN_other_forms": [{"repeat_in_coincidence_cells": 1, "boundary_energy_J_m2": 1.484, "excess_volume_A3_per_A2": 0.17}, {"repeat_in_coincidence_cells": 1, "boundary_energy_J_m2": 1.554, "excess_volume_A3_per_A2": 0.18}], "r²SCAN_structure": {"about": "The relaxed bicrystal, in Cartesian Å. One boundary lies at z = 18.90, and the other at about 0.", "cell": [[2.729, 0.0, 0.0], [-0.91, 21.98, 0.0], [0.0, 0.0, 37.809]], "atoms": ["Mo 0.03 2.81 0.44", "Mo 1.80 5.36 0.53", "Mo 0.86 7.90 0.61", "Mo -0.08 10.38 0.70", "Mo 1.48 12.66 1.56", "Mo 0.55 15.21 1.69", "Mo -0.38 17.76 1.69", "Mo 1.47 20.35 1.72", "Mo 1.62 0.94 2.07", "Mo 0.80 3.74 2.63", "Mo -0.13 6.31 2.82", "Mo 1.65 8.82 3.01", "Mo 0.67 11.23 3.47", "Mo -0.29 13.82 3.78", "Mo 1.51 16.39 3.90", "Mo 0.62 18.96 3.98", "Mo -0.23 21.50 4.17", "Mo 2.54 2.08 4.52", "Mo 1.64 4.71 4.91", "Mo 0.71 7.27 5.17", "Mo -0.21 9.77 5.49", "Mo 1.58 12.32 5.80", "Mo 0.65 14.91 6.03", "Mo -0.26 17.49 6.17", "Mo 1.58 20.04 6.33", "Mo 1.61 0.59 6.59", "Mo 0.71 3.15 6.91", "Mo -0.22 5.73 7.24", "Mo 1.60 8.28 7.55", "Mo 0.68 10.83 7.86", "Mo -0.23 13.39 8.12", "Mo 1.58 15.97 8.31", "Mo 0.67 18.53 8.48", "Mo -0.23 21.09 8.69", "Mo 2.51 1.66 8.98", "Mo 1.59 4.21 9.29", "Mo 0.68 6.78 9.62", "Mo -0.23 9.33 9.93", "Mo 1.59 11.88 10.21", "Mo 0.69 14.44 10.43", "Mo -0.21 17.00 10.60", "Mo 1.59 19.58 10.79", "Mo 1.59 0.16 11.05", "Mo 0.68 2.71 11.35", "Mo 2.49 5.26 11.66", "Mo 1.57 7.84 11.99", "Mo 0.67 10.40 12.32", "Mo -0.21 12.93 12.57", "Mo 1.63 15.48 12.74", "Mo 0.71 18.06 12.87", "Mo -0.22 20.65 13.10", "Mo 2.49 1.22 13.42", "Mo 1.56 3.72 13.74", "Mo 0.64 6.28 14.00", "Mo -0.27 8.91 14.39", "Mo 1.59 11.47 14.73", "Mo 0.75 14.01 14.93", "Mo -0.15 16.58 15.01", "Mo 1.65 19.15 15.12", "Mo 0.69 21.74 15.43", "Mo 0.63 2.17 15.90", "Mo 2.41 4.68 16.09", "Mo 1.47 7.25 16.27", "Mo 0.65 10.05 16.84", "Mo -0.11 12.62 17.18", "Mo 1.74 15.21 17.22", "Mo 0.82 17.76 17.22", "Mo -0.12 20.31 17.34", "Mo 2.35 0.61 18.21", "Mo 1.41 3.09 18.30", "Mo 0.47 5.63 18.38", "Mo 2.24 8.18 18.46", "Mo 1.79 19.17 19.35", "Mo 0.02 16.62 19.43", "Mo 0.96 14.08 19.51", "Mo 1.90 11.60 19.60", "Mo 0.33 9.32 20.46", "Mo 2.20 4.22 20.59", "Mo 1.27 6.77 20.59", "Mo 0.35 1.63 20.63", "Mo 0.20 21.04 20.97", "Mo 1.02 18.24 21.54", "Mo 1.95 15.67 21.72", "Mo 0.17 13.16 21.91", "Mo 1.15 10.75 22.37", "Mo 2.11 8.16 22.68", "Mo 0.31 5.59 22.80", "Mo 1.20 3.02 22.88", "Mo 2.05 0.48 23.08", "Mo -0.72 19.90 23.42", "Mo 0.18 17.27 23.81", "Mo 1.11 14.71 24.07", "Mo 2.03 12.21 24.39", "Mo 0.24 9.66 24.71", "Mo 1.17 7.07 24.93", "Mo 2.08 4.49 25.07", "Mo 0.24 1.94 25.24", "Mo 0.21 21.39 25.49", "Mo 1.11 18.83 25.82", "Mo 2.04 16.25 26.14", "Mo 0.22 13.70 26.46", "Mo 1.14 11.15 26.76", "Mo 2.05 8.59 27.02", "Mo 0.24 6.01 27.21", "Mo 1.15 3.45 27.38", "Mo 2.05 0.89 27.59", "Mo -0.69 20.32 27.88", "Mo 0.22 17.77 28.19", "Mo 1.14 15.20 28.52", "Mo 2.05 12.65 28.83", "Mo 0.23 10.10 29.12", "Mo 1.13 7.54 29.33", "Mo 2.03 4.98 29.50", "Mo 0.23 2.40 29.69", "Mo 0.23 21.82 29.95", "Mo 1.14 19.27 30.26", "Mo -0.67 16.72 30.57", "Mo 0.25 14.14 30.90", "Mo 1.15 11.58 31.22", "Mo 2.03 9.05 31.47", "Mo 0.19 6.50 31.64", "Mo 1.11 3.92 31.78", "Mo 2.04 1.33 32.00", "Mo -0.67 20.76 32.32", "Mo 0.26 18.26 32.64", "Mo 1.18 15.70 32.90", "Mo 2.09 13.07 33.29", "Mo 0.22 10.51 33.64", "Mo 1.07 7.97 33.83", "Mo 1.97 5.40 33.91", "Mo 0.17 2.83 34.03", "Mo 1.13 0.24 34.34", "Mo 1.19 19.81 34.80", "Mo -0.59 17.30 34.99", "Mo 0.35 14.73 35.18", "Mo 1.17 11.93 35.74", "Mo 1.93 9.36 36.08", "Mo 0.08 6.77 36.12", "Mo 1.00 4.22 36.12", "Mo 1.94 1.67 36.25", "Mo -0.53 21.37 37.11", "Mo 0.41 18.89 37.20", "Mo 1.35 16.35 37.28", "Mo -0.42 13.80 37.37"]}, "run_times": ["search for the boundary's low forms, on the learned potential NEP89 (in LAMMPS) and the learned potential PET-MAD, 2 runs: 876 to 1,326 s each on 16 vCPUs (AMD EPYC, Intel Xeon).", "r²SCAN relaxation of the bulk, in our DFT code (1 atoms): 12 s on 16 vCPUs (AMD EPYC).", "r²SCAN relaxation of one form of the boundary, with single points of it and of the perfect crystal, in our DFT code, 4 runs (132 to 144 atoms): 482 to 1,196 s each on 32 vCPUs (AMD EPYC, Intel Xeon).", "r²SCAN single points of the bicrystal and the perfect crystal, in our DFT code, 3 runs (132 to 144 atoms): 66 to 129 s each on one H100.", "search for the weakest cut, on the learned potential PET-MAD (144 atoms): 98 s on 16 vCPUs (AMD EPYC).", "r²SCAN relaxation and single point of the cleaved cell, in our DFT code, 2 runs (144 atoms): 2,253 to 5,437 s each on 32 vCPUs (AMD EPYC, Intel Xeon).", "PBEsol relaxation of the bulk, in our DFT code (1 atoms): 13 s on 16 vCPUs (AMD EPYC).", "PBEsol single points of the bicrystal and the perfect crystal, in our DFT code (144 atoms): 68 s on one H100.", "PBEsol single point of the cleaved cell, in our DFT code (144 atoms): 1,694 s on 32 vCPUs (Intel Xeon).", "RPBE relaxation of the bulk, in our DFT code (1 atoms): 13 s on 16 vCPUs (AMD EPYC).", "RPBE single points of the bicrystal and the perfect crystal, in our DFT code (144 atoms): 62 s on one H100.", "RPBE single point of the cleaved cell, in our DFT code (144 atoms): 1,536 s on 32 vCPUs (AMD EPYC).", "search for the perfect crystal's weakest flat cut, on the learned potential PET-MAD (54 atoms): 18 s on 8 vCPUs (Intel Xeon).", "r²SCAN relaxation and single point of the cleaved cell, in our DFT code (54 atoms): 24 s on one H100."]}